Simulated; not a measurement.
{"formula": "Mn23C6", "space_group": "Fm-3m", "property": "electric field gradients and quadrupole couplings", "method": {"name": "r²SCAN", "program": "dft", "known_error": "In our tests on 74 crystals, none a known magnet or with a U, 83 quadrupole couplings lay typically 10% from the measured ones, but small ones can be far off, and in four salts with nearly degenerate d orbitals Fe's Mössbauer splittings were mostly 1.6 to 3 times too large."}, "notes": ["The gradients are for atoms at rest. Vzz is the tensor's principal value of largest size. A coupling is the size of eQVzz/h, for the isotope's tabulated quadrupole moment Q (Stone, IAEA, INDC(NDS)-0833, 2021). A site's number counts its element's sites in the structure's order.", "The remaining notes are on the crystal's structure and ground state.", "A non-collinear magnetic order, of which none was calculated, may be lower.", "r²SCAN can give a metal moments that are too large, or that the real one lacks, and can choose the wrong order.", "r²SCAN's large moments on Mn made several metals' volumes over 5% too large in our tests."], "caution": "Some of these results are doubtful; see the notes after them.", "values": {"sites": {"Mn1": {"Vzz_1e21_V_per_m2": 0.87, "asymmetry": 0.0, "Vzz_axis": "along ⟨100⟩", "isotope": "55Mn", "quadrupole_coupling_size_MHz": 6.96, "highest_NQR_line_MHz": 2.09}, "Mn2": {"Vzz_1e21_V_per_m2": 0.56, "asymmetry": 0.0, "Vzz_axis": "along ⟨100⟩", "isotope": "55Mn", "quadrupole_coupling_size_MHz": 4.43, "highest_NQR_line_MHz": 1.33}, "Mn3": {"Vzz_1e21_V_per_m2": 3.77, "asymmetry": 0.14, "Vzz_axis": "at 75° to its shortest bond (to C)", "isotope": "55Mn", "quadrupole_coupling_size_MHz": 30.1, "highest_NQR_line_MHz": 9.0}, "Mn4": {"Vzz_1e21_V_per_m2": 2.53, "asymmetry": 0.27, "isotope": "55Mn", "quadrupole_coupling_size_MHz": 20.2, "highest_NQR_line_MHz": 5.98}, "C": {"Vzz_1e21_V_per_m2": 0.65, "asymmetry": 0.93}}}, "structure": {"cell": {"a": 10.651}, "sites": [["Mn", "4a", 0, 0, 0], ["Mn", "8c", 0.25, 0.25, 0.25], ["Mn", "32f", 0.384, 0.384, 0.384], ["Mn", "48h", 0, 0.1687, 0.1687], ["C", "24e", 0.2832, 0, 0]], "relaxed_in": "r²SCAN", "starting_structure": "a measured one from the Crystallography Open Database"}, "ground_state": {"method": "r²SCAN", "program": "dft", "energy_above_hull_meV_per_atom": 94, "magnetic_order": "ferrimagnetic", "kind_of_order_is_decided_in_this_method": false}, "notes_on_the_results": {"notes": ["By Löwdin's projections, Mn1's d orbitals hold 5.66 electrons, and dxy + dx²−y² − (dxz + dyz)/2 − dz² is +0.03, with z along the axis of Vzz; Mn3's d orbitals hold 5.88 electrons, and dxy + dx²−y² − (dxz + dyz)/2 − dz² is 0.00, with z along the axis of Vzz; Mn4's d orbitals hold 5.81 electrons, and dxy + dx²−y² − (dxz + dyz)/2 − dz² is +0.05, with z along the axis of Vzz. These counts move charge from anions to cations, so they compare only between sites with like neighbours, and to about 0.03 electron. A positive imbalance makes Vzz more positive, but uneven p orbitals, which aren't counted, often outweigh it.", "The structure's symmetry would allow no gradient at Mn1 and Mn2, but the magnetic order, or a distortion too slight to be shown, breaks that symmetry.", "At C, a coarser mesh of k-points may change the gradient by up to a quarter, or by 0.04 × 10²¹ V/m² where it is small.", "The gradients are those of the magnetic state, whose order, uneven filling of the orbitals or slight distortion can give a site a gradient or an asymmetry that the structure's symmetry forbids. Where it makes a site's atoms differ, the largest is given. Vzz runs from −2.16 to +2.53 at Mn4 and from −0.43 to +0.65 at C. An NQR line leaves out the hyperfine field of that order, which would split it.", "Where the asymmetry is near 1, Vzz's sign and axis say little.", "The remaining notes are on the crystal's structure and ground state.", "The magnetic order is undecided, since the lowest states are too close to rank with confidence.", "In its magnetic order, a distortion strains the crystal by up to 0.4% and shifts atoms by up to 0.10 Å, which is averaged out in the structure that is given."]}, "run_times": {"this_property": ["r²SCAN single point with electric field gradients, 2 runs (29 atoms, spin-polarised): 61 s (200 k-points) and 2.3 min (7×7×7 k-mesh) on 16 vCPUs (AMD EPYC).", "r²SCAN single point (29 atoms, 7×7×7 k-mesh, spin-polarised): 2.1 min on 16 vCPUs (AMD EPYC).", "Together these used 88 vCPU-minutes."]}}